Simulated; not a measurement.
{"material": "amorphous Zr₆₈La₃₂ oxynitride with 29% N", "family": "amorphous high-κ oxides", "design": {"base": "Zr", "second": "La", "second_percent": 32, "third": null, "third_percent": 0, "fourth": null, "fourth_percent": 0, "nitrogen": 29}, "nominal_atomic_percent": {"La": 12.27, "N": 17.88, "O": 43.77, "Zr": 26.08}, "method": "One cell of this glass, which learned potentials quenched from the melt and DFT then relaxed. One cell's values scatter about the glass's. Springs kept the hot anions from pairing. So fast a quench leaves more disorder than a real glass has, and the composition may really crystallise or unmix. VASP then calculated the cells in r²SCAN+rVV10 at one k-point, without spin. A cell counts as relaxed if no force is over 0.15 eV/Å. A learned potential proposes how the ions follow a strain or a field, and directions in which it slides are pinned. That can leave one cell's modulus a fifth too high. The moduli are Voigt's averages, an upper bound. Neighbours are counted within 1.32 times the cation's usual distance to its three nearest anions, and their means are over the cations. The mean bond length averages each kind of bond's median. The formation energy is from the elements' crystals and molecules, whose runs had their own cutoff and k-meshes, with no correction. The electrons' responses are plain r²SCAN's. The spectrum is of independent electrons on a finer mesh, with the empty bands raised by HSE06's shift. Tauc's line is fitted where α is 30,000 to 200,000 per cm, and no gap is given where it ends well below the cells' lowest transitions. The index is at 633 nm, from ε∞ in a finite field, with that spectrum's dispersion.", "check_against_measurements": {"summary": "Against measurements on dense films and bulk glasses of oxides and oxynitrides, this method's mean error, and its root-mean-square error in a change, were: density 1% low and 5% (45 cases); Young's modulus 18% low and 21% (29 cases); index 1% high and 3% (34 cases); dielectric constant κ 3% low and 37% (76 cases); Tauc gap 13% low and 23% (31 cases, and 1 with no value). Over amorphous materials of all sorts, they were 1% high and 2% for 50 bond lengths, and 1% high and 13% for 53 coordination numbers. No formation energy or thermal conductivity was compared.", "properties": {"density": {"bar": "met", "least_change_taken_as_resolved": "12%"}, "Young's modulus": {"bar": "missed, with an error in a change of 21% (23% among films), against a bar of 11% and 64% for predicting no change", "least_change_taken_as_resolved": "26%"}, "refractive index": {"bar": "missed, with an error in a change of 4.1% among films, against a bar of 3.5% and 19% for predicting no change", "least_change_taken_as_resolved": "7%"}, "dielectric constant κ": {"bar": "missed, with an error in a change of 37% (45% among films), against a bar of 15% and 90% for predicting no change", "least_change_taken_as_resolved": "57%"}, "Tauc gap": {"bar": "missed, with an error in a change of 23%, against a bar of 9% and 39% for predicting no change", "least_change_taken_as_resolved": "26%"}, "mean bond length": {"bar": "missed, with an error in a change of 2.7% among films, against a bar of 2% and 22% for predicting no change", "least_change_taken_as_resolved": "4%"}, "mean coordination number": {"bar": "missed, with an error in a change of 13% (15% among films), against a bar of 10% and 69% for predicting no change", "least_change_taken_as_resolved": "17%"}}}, "known_limit": "In the comparison with measurements, five of nine films with much La or Zr had a calculated κ of 1.6 to 1.8 times the measured one, though two of LaLuO₃ had a third too little. So a rise in κ that comes from adding either may not be real.", "atoms_in_the_cell": {"La": 12, "N": 18, "O": 45, "Zr": 27}, "density_g_per_cm3": 5.722, "youngs_modulus_gpa": 117.795, "mean_coordination": 6.179, "mean_bond_length_angstrom": 2.275, "formation_energy_ev_per_atom": -3.073, "bulk_modulus_gpa": 118.873, "shear_modulus_gpa": 44.123, "failures": [], "structure_from_the_learned_potential": {"cubic_cell_side_angstrom": 11.427, "positions_angstrom": {"La": [[10.614, 0.457, 2.687], [3.826, 2.061, 8.743], [0.558, 10.034, 11.232], [6.466, 2.804, 5.773], [10.867, 2.435, 11.117], [6.767, 9.777, 3.306], [3.757, 7.741, 5.274], [2.09, 2.101, 5.158], [8.766, 6.47, 5.391], [3.583, 8.349, 9.224], [3.345, 4.793, 11.0], [11.395, 4.483, 3.321]], "N": [[4.978, 6.233, 0.974], [7.595, 7.251, 3.284], [5.394, 9.723, 7.394], [7.615, 5.57, 1.099], [2.408, 11.065, 4.869], [11.143, 7.691, 9.94], [3.981, 0.471, 1.936], [2.9, 0.508, 7.246], [8.026, 0.406, 9.895], [5.224, 0.497, 10.168], [8.544, 3.154, 10.983], [8.372, 7.984, 0.073], [2.096, 4.777, 4.897], [10.88, 0.246, 6.727], [9.499, 7.85, 7.437], [9.967, 2.785, 8.422], [4.359, 6.301, 3.549], [3.789, 6.604, 7.311]], "O": [[1.778, 2.894, 2.759], [2.901, 10.075, 10.861], [1.451, 9.33, 8.277], [5.679, 1.087, 7.279], [2.045, 5.58, 1.845], [4.867, 6.192, 9.705], [1.088, 10.217, 2.345], [4.296, 2.964, 4.27], [6.723, 10.622, 1.022], [2.685, 2.485, 10.826], [11.028, 0.306, 9.828], [10.589, 10.07, 4.283], [6.844, 2.098, 1.428], [8.182, 10.889, 7.363], [4.157, 3.296, 1.617], [10.385, 5.453, 1.317], [6.848, 3.898, 3.347], [4.555, 3.966, 7.088], [2.327, 8.237, 3.425], [0.811, 3.271, 6.915], [11.281, 2.109, 4.47], [5.432, 8.774, 10.71], [6.584, 6.993, 6.652], [9.851, 4.418, 5.224], [2.373, 4.185, 8.781], [4.344, 9.123, 1.858], [2.411, 7.151, 11.242], [7.965, 9.28, 5.325], [0.752, 0.965, 0.87], [7.728, 9.107, 9.215], [5.686, 0.757, 4.46], [7.387, 6.043, 9.42], [8.428, 0.024, 3.655], [0.855, 8.588, 5.822], [8.584, 1.669, 5.914], [0.607, 4.611, 10.654], [6.224, 3.25, 9.513], [0.78, 5.966, 7.484], [10.474, 6.94, 3.791], [10.038, 2.786, 1.978], [4.704, 9.702, 4.473], [11.247, 7.993, 1.479], [7.377, 4.41, 7.213], [9.86, 5.4, 9.05], [9.792, 10.642, 0.751]], "Zr": [[3.278, 4.543, 3.294], [5.634, 5.615, 7.877], [9.076, 6.996, 1.777], [0.418, 6.537, 0.133], [3.437, 7.28, 1.779], [1.296, 10.673, 6.663], [5.302, 1.929, 2.787], [2.999, 10.319, 3.095], [2.664, 4.98, 6.888], [10.322, 2.683, 6.137], [6.829, 1.82, 10.821], [2.556, 1.828, 1.237], [9.128, 11.032, 5.493], [7.387, 8.79, 7.182], [0.28, 8.578, 3.627], [0.139, 7.852, 7.659], [9.141, 7.357, 9.488], [4.696, 10.484, 0.224], [6.387, 11.147, 8.612], [8.177, 10.081, 11.216], [6.252, 5.804, 2.703], [6.402, 6.888, 11.092], [4.501, 11.161, 6.039], [8.262, 3.65, 1.524], [8.293, 4.065, 9.095], [9.696, 0.659, 8.466], [0.215, 4.362, 8.611]]}}, "structure_relaxed_by_dft": {"cubic_cell_side_angstrom": 11.398, "positions_angstrom": {"La": [[10.652, 0.448, 2.692], [3.778, 2.083, 8.705], [0.572, 9.951, 11.199], [6.474, 2.801, 5.733], [10.861, 2.332, 11.064], [6.794, 9.822, 3.256], [4.187, 7.678, 5.288], [2.088, 2.086, 5.167], [8.718, 6.44, 5.369], [3.554, 8.321, 9.188], [3.325, 4.783, 10.977], [11.356, 4.452, 3.324]], "N": [[4.947, 6.239, 0.952], [7.53, 7.259, 3.264], [5.331, 9.672, 7.352], [7.597, 5.597, 1.048], [2.422, 11.019, 4.897], [11.119, 7.661, 9.935], [3.99, 0.439, 1.944], [2.892, 0.548, 7.228], [7.966, 0.46, 9.839], [5.176, 0.541, 10.143], [8.524, 3.144, 10.931], [8.351, 8.018, 0.082], [2.039, 4.692, 4.857], [10.854, 0.241, 6.69], [9.425, 7.818, 7.426], [9.974, 2.791, 8.428], [4.359, 6.182, 3.518], [3.742, 6.621, 7.283]], "O": [[1.754, 2.812, 2.719], [2.888, 10.069, 10.839], [1.444, 9.3, 8.29], [5.668, 1.076, 7.265], [2.008, 5.533, 1.839], [4.843, 6.202, 9.673], [1.115, 10.109, 2.367], [4.295, 2.924, 4.244], [6.718, 10.645, 0.995], [2.592, 2.486, 10.764], [10.943, 0.225, 9.768], [10.52, 9.992, 4.229], [6.839, 2.16, 1.41], [8.142, 10.829, 7.332], [4.143, 3.26, 1.578], [10.278, 5.392, 1.329], [6.907, 3.922, 3.366], [4.514, 3.974, 7.026], [2.406, 8.185, 3.54], [0.837, 3.232, 6.944], [11.25, 2.108, 4.482], [5.415, 8.8, 10.63], [6.473, 6.981, 6.579], [9.818, 4.405, 5.227], [2.383, 4.268, 8.761], [4.35, 9.077, 1.85], [2.37, 7.146, 11.252], [7.922, 9.248, 5.297], [0.794, 0.86, 0.837], [7.708, 9.126, 9.2], [5.735, 0.774, 4.443], [7.355, 6.063, 9.359], [8.436, 0.084, 3.658], [0.765, 8.619, 5.834], [8.57, 1.657, 6.008], [0.597, 4.567, 10.657], [6.155, 3.333, 9.494], [0.724, 5.951, 7.42], [10.427, 6.9, 3.792], [10.064, 2.731, 1.927], [4.745, 9.745, 4.437], [11.207, 7.93, 1.498], [7.353, 4.424, 7.179], [9.837, 5.387, 9.086], [9.78, 10.651, 0.778]], "Zr": [[3.244, 4.473, 3.269], [5.609, 5.57, 7.866], [9.048, 7.017, 1.785], [0.397, 6.475, 0.163], [3.402, 7.251, 1.808], [1.295, 10.652, 6.698], [5.314, 1.904, 2.762], [3.017, 10.246, 3.141], [2.619, 5.007, 6.832], [10.299, 2.693, 6.141], [6.763, 1.879, 10.789], [2.562, 1.783, 1.198], [9.112, 10.985, 5.47], [7.383, 8.774, 7.176], [0.316, 8.523, 3.664], [0.115, 7.839, 7.631], [9.112, 7.35, 9.494], [4.666, 10.473, 0.232], [6.335, 11.099, 8.629], [8.187, 10.115, 11.173], [6.248, 5.774, 2.662], [6.354, 6.911, 11.046], [4.514, 11.154, 6.029], [8.32, 3.687, 1.479], [8.276, 4.081, 9.064], [9.626, 0.662, 8.408], [0.233, 4.364, 8.618]]}}, "run_times": ["melt and quench on the learned potential PET-MAD-S 1.6 (with VASP's single points, to correct its pressure), 6 runs (99 to 102 atoms): 6,234 to 9,965 s each on 4 vCPUs (AMD EPYC).", "r²SCAN+rVV10 relaxation in VASP, 6 runs (99 to 102 atoms): 505 to 1,057 s each on 16 vCPUs (AMD EPYC, Intel Xeon).", "r²SCAN response to a field in VASP, 4 runs (99 atoms): 2,167 to 4,579 s each on 16 vCPUs (AMD EPYC, Intel Xeon).", "r²SCAN+rVV10 force constants in VASP, 4 runs (99 atoms): 617 to 1,256 s each on 16 vCPUs (AMD EPYC, Intel Xeon).", "r²SCAN+rVV10 elastic constants in VASP, 6 runs (99 to 102 atoms): 1,134 to 2,799 s each on 16 vCPUs (AMD EPYC).", "HSE06 levels in VASP, 4 runs (99 atoms): 393 to 650 s each on 16 vCPUs (AMD EPYC, Intel Xeon).", "r²SCAN optical spectrum in VASP, 4 runs (99 atoms): 1,214 to 1,854 s each on 16 vCPUs (AMD EPYC, Intel Xeon)."]}